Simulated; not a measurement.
{"formula": "PbPmInBr6", "space_group": "P-31c", "property": "band gap", "method": {"name": "HSE06, without phonons or spin–orbit coupling, but for the values that name the coupling", "program": "Our DFT code (and our DFT code for the ground state's spin–orbit coupling)", "known_error": "In our tests on ten halides of Tl or Pb, HSE06 without spin–orbit coupling missed the measured gap by 0.3 eV on average, either way."}, "notes": ["Real 4f levels can lie within the gap, and absorb light below it.", "In our tests on five halides of Tl or Pb, HSE06's gap with the coupling was 0.4 to 1.0 eV narrower than the measured one.", "The remaining notes are on the crystal's structure and ground state.", "Pm is calculated as trivalent, with its 4f electrons held in the core, so their moment and levels are left out. Its PAW file is pslibrary's, regenerated with an added f projector that was set by agreement with VASP."], "structure": {"cell": {"a": 7.615, "c": 13.401}, "sites": [["Pb", "2c", "1/3", "2/3", 0.25], ["Pm", "2d", "2/3", "1/3", 0.25], ["In", "2b", 0, 0, 0], ["Br", "12i", 0.0143, 0.3704, 0.626]], "relaxed_in": "r²SCAN+rVV10", "starting_structure": "a calculated one from the Alexandria database"}, "values": {"band_gap_eV": 3.71, "gap_type": "indirect", "valence_top_at": "Γ", "conduction_bottom_at": "M", "least_direct_gap_eV": 3.78, "least_direct_gap_at": "Γ", "band_gap_with_spin_orbit_eV": 3.11, "least_direct_gap_with_spin_orbit_eV": 3.11}, "ground_state": {"method": "r²SCAN+rVV10", "program": "Our DFT code, and our DFT code for spin–orbit coupling", "energy_above_hull_meV_per_atom": 59, "band_gap_eV": 3.2, "band_gap_with_spin_orbit_eV": 2.6, "magnetic_order_without_4f_moments": "none"}, "notes_on_the_results": {"notes": ["The gap with spin–orbit coupling is HSE06's, less the 0.60 eV that the coupling takes from the gap in r²SCAN+rVV10 on this structure. That is only an estimate. The least direct gap with it is estimated in the same way. HSE06 itself wasn't run with the coupling, which the build that ran it can't add with 4f electrons in the core.", "The remaining notes are on the crystal's structure and ground state.", "The earlier builds can't add it with PAW files that hold 4f electrons in the core. The two runs' gaps are 2.61 eV with the coupling and 3.20 eV without it, and the gap that is given adds that change to the ground state's own."]}, "run_times": {"this_property": ["Our DFT code, HSE06 single point with band energies (18 atoms, 12 k-points, bands at 3 k-points): 3.4 min on 16 vCPUs (Intel Xeon)."]}}